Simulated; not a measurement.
{"formula": "Ga4Al2Sn", "space_group": "P-1", "property": "orbital make-up of the electronic states", "method": {"name": "r²SCAN, with Löwdin's projections of the states", "program": "our DFT code", "known_error": "In our tests on 61 crystals, our DFT code and VASP agreed within 0.05 eV on a centre and 1 point on a share nine times in ten, but another choice of orbitals often changes a share by 10 to 60% of itself, and typically moves a centre by 0.1 eV, or by 0.3 for an early metal's d and 0.7 for a metal's p."}, "notes": ["Our DFT code projects the states on free atoms' orbitals, made orthogonal by Löwdin's method, and our own script averages over energy, so counts and shares are approximate.", "A shell's centre is the mean energy of the middle 80% of its filled states, over all its element's atoms, and its marks are the means around their 10% and 90% points. Its count includes its share of the bonds, so a formally empty shell has one too.", "Energies are from the Fermi level, and states are counted down to −17 eV. A shell may have gaps between its marks, so its centre is a mean and needn't be a level. Weight in a distant band can pull a mark far out, and the centre too.", "Densities of states are of both spins, and are converged to about 5%, except beside narrow peaks and in dips. Those at the Fermi level are averaged over about 0.1 eV, so beside a steep edge they take in its tail.", "The rest of the states lies in shells that aren't named, such as most elements' outer s, or in no orbital, as between the atoms.", "These states are calculated without spin–orbit coupling, which would split Sn 5p.", "The remaining notes are on the crystal's structure and ground state.", "r²SCAN puts grey tin, the reference for Sn, about 0.1 eV per atom too far below white tin, the metal (against the real difference in Mehl et al., arXiv:2010.07168). So a metal's formation energy can be about 0.1 eV too high for each Sn atom, as our fit to measured intermetallics also finds, with a wide scatter. That changes its energy above the hull only where elemental Sn is a competing phase."], "structure": {"cell": {"a": 5.372, "b": 5.469, "c": 5.581, "alpha": 68.08, "beta": 65.94, "gamma": 65.55}, "sites": [["Ga", "2i", 0.2862, 1.0014, 0.4172], ["Ga", "2i", 0.2971, 0.4098, 0.9899], ["Al", "2i", 0.2576, 0.4919, 0.4889], ["Sn", "1a", 0, 0, 0]], "relaxed_in": "r²SCAN", "starting_structure": "a calculated one from the Alexandria database"}, "values": {"filled_shells": {"Ga 4s": {"electrons_per_atom": 1.2, "centre_eV": -5.7, "lower_mark_eV": -10.1, "upper_mark_eV": -1.3}, "Ga 4p": {"electrons_per_atom": 2.0, "centre_eV": -4.08, "lower_mark_eV": -9.1, "upper_mark_eV": -0.7}, "Al 3p": {"electrons_per_atom": 1.9, "centre_eV": -4.84, "lower_mark_eV": -9.5, "upper_mark_eV": -1.0}, "Sn 5s": {"electrons_per_atom": 1.5, "centre_eV": -6.18, "lower_mark_eV": -10.2, "upper_mark_eV": -1.7}, "Sn 5p": {"electrons_per_atom": 2.1, "centre_eV": -3.43, "lower_mark_eV": -8.6, "upper_mark_eV": -0.5}}, "states_at_the_fermi_level_per_eV_per_atom": 0.37, "mean_states_per_eV_per_atom_in_ranges_from_the_fermi_level": {"−1.5 to 0 eV": 0.38, "−0.3 to 0 eV": 0.37, "0 to 0.3 eV": 0.39, "0 to 1.5 eV": 0.4}, "shares_at_the_fermi_level_percent": {"Ga 4p": 40, "Al 3p": 16, "Sn 5p": 15, "Ga 4s": 14, "Sn 5s": 3, "the rest": 12}, "states_at_the_fermi_level_per_eV_per_atom_of_its_element": {"Ga 4s": 0.089, "Ga 4p": 0.26, "Al 3p": 0.21, "Sn 5s": 0.091, "Sn 5p": 0.38}}, "ground_state": {"method": "r²SCAN", "program": "our DFT code", "energy_above_hull_meV_per_atom": 145, "magnetic_order": "none"}, "repeats": [{"of": "the analysis of the shells", "report": ["Our own script projected VASP's r²SCAN states of our DFT code's structure on free atoms' orbitals, made orthogonal by Löwdin's method, so counts and shares are approximate.", "Filled states per atom, of the shells that this analysis covers, with their centre, and in brackets their mean energies around the 10% and the 90% mark: Ga 4s, 1.2 electrons at −5.67 eV (−10.07 to −1.32); Ga 4p, 2.0 electrons at −4.09 eV (−9.11 to −0.72); Al 3p, 1.9 electrons at −4.85 eV (−9.49 to −0.96); Sn 5s, 1.5 electrons at −6.13 eV (−10.18 to −1.67); Sn 5p, 2.1 electrons at −3.42 eV (−8.60 to −0.53).", "Energies are from the Fermi level, and states are counted down to −17 eV. A shell may have gaps between its marks, and a little weight in a distant band can pull either one far out."]}, {"of": "the analysis of the Fermi level", "report": ["Our own script projected VASP's r²SCAN states of our DFT code's structure on free atoms' orbitals, made orthogonal by Löwdin's method, so counts and shares are approximate.", "States at the Fermi level, per eV and per atom of each element: Ga 4s 0.093, Ga 4p 0.270, Al 3p 0.215, Sn 5s 0.096 and Sn 5p 0.397. So the states there are 14% Ga 4s, 40% Ga 4p, 16% Al 3p, 4% Sn 5s, 15% Sn 5p and 12% in other orbitals.", "All the states, of both spins, per eV and atom: 0.385 at the Fermi level. Below it they average 0.367 over 0.3 eV and 0.377 over 1.5 eV, and above it 0.388 and 0.400.", "Within 1.5 eV of the Fermi level, and averaged over about 0.1 eV, that density is highest (0.44) at +1.45 eV. It is lowest (0.35) at −0.35 eV."]}], "notes_on_the_results": {"notes": ["Within 1.5 eV of the Fermi level the density of states, per eV and atom and averaged over about 0.1 eV, is highest (0.44) at +1.45 eV. Within 1.5 eV of the Fermi level it is lowest (0.35) at −0.35 eV."]}, "run_times": {"this_property": ["Our DFT code, r²SCAN single point with density of states (7 atoms, 448 k-points, 2,548-point k-mesh for the density of states): 38 s on 16 vCPUs (AMD EPYC)."]}}